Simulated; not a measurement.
{"formula": "V2O3", "space_group": "C2/c", "property": "altermagnetism and spin splitting", "method": {"name": "r²SCAN+U (U = 1 eV on V)", "program": "dft", "known_error": "Its classing of a given order agreed with a second analysis for all 137 antiferromagnets in our tests, so it is as sure as the calculated order and structure."}, "notes": ["These values belong to the calculated collinear order, which may well not be the real one, and another order would have others.", "The remaining notes are on the crystal's structure and ground state.", "In our tests on oxides, the gap in r²SCAN with a U missed measured ones by 0.5 eV on average, and was about as often too wide as too narrow.", "r²SCAN+U can choose the wrong magnetic order, or give one to a crystal that really has none.", "With a U, an order of the d orbitals can distort a crystal far more than it really does."], "caution": "The crystal's structure or ground state is in some doubt; see the notes after the results.", "structure": {"cell": {"a": 8.631, "b": 5.074, "c": 5.545, "beta": 123.34}, "sites": [["V", "8f", 0.0955, 0.2469, 0.0482], ["O", "4e", 0, 0.0696, 0.25], ["O", "8f", 0.1527, 0.4, 0.7579]], "relaxed_in": "r²SCAN+U (U = 1 eV on V)", "starting_structure": "a measured one from the Crystallography Open Database"}, "values": {"is_altermagnet": false, "largest_spin_moment_within_a_sphere_μB": 1.46, "best_other_order_less_best_altermagnet_meV_per_magnetic_atom": -16}, "measured": ["Measured: ordered moment 1.2 μB (monoclinic, for V, low-temperature insulating phase).", "Measured: ordered moment 1.2 μB (monoclinic, for V, neutron diffraction).", "Measured: ordered moment 1.2 μB (for V, neutron diffraction)."], "ground_state": {"method": "r²SCAN+U", "program": "dft", "energy_above_hull_meV_per_atom": 0, "magnetic_order": "antiferromagnetic", "kind_of_order_is_decided_in_this_method": false}, "notes_on_the_results": {"notes": ["In the calculated order, spins are parallel out to 2.77 Å, and opposed in all of the V–V pairs at 2.88 Å and in all at 2.94 Å. The real crystal's pattern can be another.", "It isn't an altermagnet, since a translation takes one spin's atoms to the other's, which makes the two spins' bands the same at every k-point. Of the orders that were searched, the best altermagnet lies 16 meV per V higher. That compares the best order of each sort on the structure and k-points of the search's rougher runs, and so leaves out what each gains by relaxing.", "The remaining notes are on the crystal's structure and ground state.", "The crystal's relaxation began in space group R-3c with 10 atoms in the primitive cell, and didn't keep that symmetry.", "The magnetic order is undecided, since the states that were compared may fill their orbitals differently.", "Against the structure on which the magnetic orders were first compared, the lowest one's relaxation strains the crystal by up to 2.5% and shifts atoms by up to 0.07 Å."]}}